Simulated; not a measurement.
{"formula": "Li6NBr3", "space_group": "Ibca", "property": "point defect", "of": {"defect": "Li vacancy", "site": ["Li", "16f", 0.1066, 0.1114, 0.4646]}, "method": {"name": "r²SCAN supercell at one k-point, searched from several starting structures in PBEsol, corrected for its size, and set against HSE06's band edges", "program": "VASP 6.6.1, with our DFT code for the band edges and the permittivity, and pydefect 0.10.1 for the correction"}, "notes": ["Br₂ and N₂ are taken as no richer than at 1000 K and 1 bar, and all else is at 0 K.", "The remaining notes are on the crystal's structure and ground state.", "The gap in r²SCAN is typically 20 to 30% too narrow, by our tests."], "caution": "Some of these results are doubtful; see the notes after them.", "structure": {"cell": {"a": 11.409, "b": 11.508, "c": 22.569}, "sites": [["Li", "16f", 0.0649, 0.1058, 0.0578], ["Li", "16f", 0.1066, 0.1114, 0.4646], ["Li", "16f", 0.1123, 0.0667, 0.9465], ["Li", "16f", 0.1358, 0.142, 0.2191], ["Li", "16f", 0.1462, 0.1792, 0.8067], ["Li", "16f", 0.1839, 0.1442, 0.6934], ["N", "8a", 0, 0, 0], ["N", "8b", 0.25, 0.25, 0.25], ["Br", "8c", 0.4713, 0, 0.25], ["Br", "8d", 0.25, 0.2306, 0], ["Br", "8e", 0, 0.25, 0.1368], ["Br", "8e", 0, 0.25, 0.3857], ["Br", "16f", 0.231, 0.0102, 0.127]], "relaxed_in": "r²SCAN", "starting_structure": "a calculated one from the Materials Project"}, "values": {"host_band_gap_eV": 3.49, "stable_charges": [0, -1], "transition_levels": [{"charges": "0/-1", "above_valence_band_eV": 1.71, "below_conduction_band_eV": 1.78}], "formation_energy_with_fermi_level_at_valence_band_top_eV": {"0": 1.78, "-1": 3.49}, "formation_energy_with_fermi_level_in_mid_gap_eV": 1.75, "growth_for_these_energies": {"favours_the_defect": "most", "chemical_potentials_from_elements_at_0_K_eV": {"Li": -0.32}, "in_equilibrium_with": ["the phases into which the crystal would decompose, in its place", "N₂ gas at 1000 K and 1 bar", "solid LiBr from the Materials Project", "solid Li₅NBr₂ from the Materials Project"]}, "opposite_growth": {"chemical_potentials_from_elements_at_0_K_eV": {"Li": 0.0}, "in_equilibrium_with": ["the phases into which the crystal would decompose, in its place", "elemental Li"], "adds_to_formation_energy_eV": 0.32}, "unpaired_electrons": {"0": 1, "-1": 0}, "capture_of_a_carrier": {"charge_before": 0, "captures": "electron", "zero_phonon_line_eV": 1.78, "relaxation_energy_eV": 0.74, "mean_phonon_energy_meV": 54, "huang_rhys_factor": 13.8, "classical_barrier_to_nonradiative_capture_eV": 0.36, "emission_peak_if_radiative_eV": 1.04, "emission_width_at_300_K_eV": 0.53}}, "ground_state": {"method": "r²SCAN", "program": "our DFT code", "energy_above_hull_meV_per_atom": 8, "magnetic_order": "none"}, "notes_on_the_results": {"notes": ["Charges from +1 to −1 were calculated, in a supercell of 80 atoms whose images lie 11.4 Å apart. There, at one mean-value k-point, away from Γ, VASP relaxed six defect structures with PBEsol, and then, with r²SCAN, the best at each charge that the defect held. A relaxation stops, often at its first step in the second functional, once it is predicted to gain under 4 meV more in the first or 8 meV in the second, and that gain is counted. One that runs out of steps may have up to 50 meV left. The size correction (after Kumagai and Oba) uses a static permittivity of 8.0 to 8.2 by axis. Of three sites it is on the one that is lowest at a charge of −1, by 0.04 and 0.16 eV in PBEsol. Its other charges were started only there, and on another site its levels may differ. Of the six sites that Li has, only three were calculated.", "Aligned by the mean electrostatic potential, HSE06's valence-band top lies 0.59 eV below r²SCAN's, and its conduction-band bottom 0.03 eV above r²SCAN's, whose gap is 2.86 eV with the supercell's settings. Unless it is said below, a deep level stays put while those edges move, so its depth changes by that edge's shift.", "At a charge of −1, its nearest N (at first 1.94 Å away) moves about 0.25 Å outwards. At a charge of 0, with one unpaired electron and 89% of the atoms' spin on one N, its nearest N (at first 1.94 Å away) moves about 0.25 Å outwards.", "These energies put the crystal 8 meV per atom above its competing phases of other formulas, which is within the functional's error, so it is taken as level with them, which narrows the chemical potentials' range or fixes them.", "At a charge of 0 the defect can capture an electron from the conduction-band bottom, which frees 1.78 eV. The atoms then move, by 2.6 amu^½ Å in mass-weighted distance, and give 0.74 eV to phonons, so the emission peaks at 1.04 eV. Of that relaxation, 0.29 eV is the correction for the cell's size, mostly for the ions' polarisation beyond it. The motion and its forces are only those within the cell. By the forces that set off that motion, the phonons' mean energy is 54 meV, and so the Huang–Rhys factor is 14. That makes the band 0.47 eV wide at half its height in the cold, and 0.53 eV at 300 K. The two states' parabolas cross 0.36 eV up, which is the classical barrier to capture without light. Any error in HSE06's gap passes into these energies. Stiff modes rule the phonons' mean energy, so the Huang–Rhys factor is a lower bound. In our tests in GaN, this method's emission peaks were 0.15 to 0.9 eV too low.", "With the Fermi level at the valence-band top, the formation energy is 3.19 eV at a charge of +1. By these runs that charge is never stable, and in a larger cell the defect may not keep it.", "HSE06 often makes so wide a gap too narrow, by a few tenths of an eV or, in the widest, by over 2 eV, so levels may lie further from one edge or both than is given, and one just inside the true gap may be missed. The edges' error also passes into the formation energies of charged states, and of those with a shallow or localised carrier."], "on_the_method": {"known_error": "This sort of defect wasn't checked systematically, but donors' levels deeper than 0.1 eV were 0.4 eV from measured ones on average, and anion vacancies' 0.6 eV; formation energies were 0.5 eV off for Schottky and Frenkel pairs, nearly all in halides, and a like calculation of neutral oxygen vacancies was 0.8 eV off."}}, "run_times": {"this_property": ["Our DFT code, r²SCAN single point (80 atoms, 9 k-points): 12 s on 16 vCPUs (AMD EPYC).", "Our DFT code, HSE06 single point (80 atoms, 4 k-points): 5.3 min on 32 vCPUs (AMD EPYC).", "Our DFT code, r²SCAN single point with band energies (80 atoms, 16 k-points, bands at 4 k-points): 20 s on 16 vCPUs (AMD EPYC).", "Our DFT code, r²SCAN DFPT Γ-point phonons, permittivity and Born charges with their ground state (80 atoms, 16 k-points, further k-points of its own for the field's response): 9.6 min on 16 vCPUs (AMD EPYC).", "pydefect, finite-size charge corrections, 8 runs: 2 to 4 s each on 4 vCPUs (AMD EPYC), summing to 22 s.", "Its runs, timed or not, include those on the perfect crystal, and any on an element, but not those behind its hull of competing phases."]}}